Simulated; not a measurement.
{"formula": "SrSn2Se4", "space_group": "I222", "property": "electric field gradients and quadrupole couplings", "method": {"name": "r²SCAN+rVV10", "program": "dft", "known_error": "In our tests on 74 crystals, 83 quadrupole couplings of various elements lay typically 10% from the measured ones, and within 25% four times in five, though small ones can be far off."}, "notes": ["The gradients are for atoms at rest. Vzz is the tensor's principal value of largest size. A coupling is the size of eQVzz/h, for the isotope's tabulated quadrupole moment Q (Stone, IAEA, INDC(NDS)-0833, 2021). A site's number counts its element's sites in the structure's order.", "Spin–orbit coupling is left out, which can move the gradients at and beside Sn. In our tests it moved some heavy elements' by next to nothing, and Bi's in Bi₂Se₃ by over half.", "The remaining notes are on the crystal's structure and ground state.", "The gap in r²SCAN+rVV10 is typically 20 to 30% too narrow, by our tests."], "caution": "Some of these results are doubtful; see the notes after them.", "structure": {"cell": {"a": 7.185, "b": 7.503, "c": 7.637}, "sites": [["Sr", "2a", 0, 0, 0], ["Sn", "2c", 0, 0, 0.5], ["Sn", "2d", 0, 0.5, 0], ["Se", "8k", 0.2069, 0.1957, 0.6905]], "relaxed_in": "r²SCAN+rVV10", "starting_structure": "a calculated one from the Alexandria database"}, "values": {"sites": {"Sr": {"Vzz_1e21_V_per_m2": -3.23, "asymmetry": 0.58, "Vzz_axis": "along c", "isotope": "87Sr", "quadrupole_coupling_size_MHz": 23.8, "highest_NQR_line_MHz": 3.86}, "Sn1": {"Vzz_1e21_V_per_m2": 1.05, "asymmetry": 0.15}, "Sn2": {"Vzz_1e21_V_per_m2": -5.59, "asymmetry": 0.62}, "Se": {"Vzz_1e21_V_per_m2": 27.3, "asymmetry": 0.82}}}, "ground_state": {"method": "r²SCAN+rVV10", "program": "dft", "energy_above_hull_meV_per_atom": 116, "magnetic_order": "none"}, "notes_on_the_results": {"notes": ["Where the asymmetry is near 1, Vzz's sign and axis say little.", "The remaining notes are on the crystal's structure and ground state.", "The crystal's relaxation began in space group C2 with 7 atoms in the primitive cell, and ended within 0.03 Å of the higher symmetry of space group I222.", "Another structure of this formula, in space group Fdd2, lies 69 meV per atom below the crystal."]}, "run_times": {"this_property": ["r²SCAN+rVV10 single point with electric field gradients (7 atoms, 192 k-points): 18 s on 4 vCPUs (AMD EPYC)."]}}